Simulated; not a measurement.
{"formula": "SrTi2O5", "space_group": "Cmcm", "property": "electric field gradients and quadrupole couplings", "method": {"name": "r²SCAN", "program": "dft", "known_error": "In our tests on 74 crystals, 83 quadrupole couplings of various elements lay typically 10% from the measured ones, and within 25% four times in five, though small ones can be far off."}, "notes": ["The gradients are for atoms at rest. Vzz is the tensor's principal value of largest size. A coupling is the size of eQVzz/h, for the isotope's tabulated quadrupole moment Q (Stone, IAEA, INDC(NDS)-0833, 2021). A site's number counts its element's sites in the structure's order.", "The remaining notes are on the crystal's structure and ground state.", "The gap in r²SCAN is typically 20 to 30% too narrow, by our tests."], "caution": "Some of these results are doubtful; see the notes after them.", "structure": {"cell": {"a": 3.873, "b": 10.052, "c": 10.027}, "sites": [["Sr", "4c", 0, 0.0734, 0.25], ["Ti", "8f", 0, 0.3614, 0.059], ["O", "4c", 0, 0.3181, 0.25], ["O", "8f", 0, 0.1734, 0.5327], ["O", "8f", 0, 0.4581, 0.6104]], "relaxed_in": "r²SCAN", "starting_structure": "a calculated one from the Alexandria database"}, "values": {"sites": {"Sr": {"Vzz_1e21_V_per_m2": -12.1, "asymmetry": 0.63, "isotope": "87Sr", "quadrupole_coupling_size_MHz": 88.9, "highest_NQR_line_MHz": 14.3}, "Ti": {"Vzz_1e21_V_per_m2": -1.75, "asymmetry": 0.97, "Vzz_axis": "towards a neighbouring O", "isotope": "49Ti", "quadrupole_coupling_size_MHz": 10.5, "highest_NQR_line_MHz": 2.02}, "O1": {"Vzz_1e21_V_per_m2": 1.27, "asymmetry": 0.35, "isotope": "17O", "quadrupole_coupling_size_MHz": 0.788, "highest_NQR_line_MHz": 0.231}, "O2": {"Vzz_1e21_V_per_m2": 2.13, "asymmetry": 0.82, "isotope": "17O", "quadrupole_coupling_size_MHz": 1.32, "highest_NQR_line_MHz": 0.359}, "O3": {"Vzz_1e21_V_per_m2": -1.62, "asymmetry": 0.44, "isotope": "17O", "quadrupole_coupling_size_MHz": 1.0, "highest_NQR_line_MHz": 0.29}}}, "ground_state": {"method": "r²SCAN", "program": "dft", "energy_above_hull_meV_per_atom": 65, "magnetic_order": "none"}, "notes_on_the_results": {"notes": ["Where the asymmetry is near 1, Vzz's sign and axis say little.", "The remaining notes are on the crystal's structure and ground state.", "Another structure of this formula, one built by analogy with a form of BaTi₂O₅, in space group C2, lies 53 meV per atom below the crystal."]}, "run_times": {"this_property": ["r²SCAN single point with electric field gradients (16 atoms, 192 k-points): 16 s on 4 vCPUs (AMD EPYC)."]}}